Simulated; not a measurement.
{"formula": "Ge3Te2Se", "space_group": "P3m1", "property": "relaxed structure and formation energy", "method": {"name": "r²SCAN+rVV10", "program": "dft", "known_error": "On compounds with a large volume per atom in our tests, it missed measured formation enthalpies by 0.06 eV per atom and volumes by 1.7% on average. Its competing phases and elements may have used any of our builds. Put on one zero, their energies agreed within 0.13 meV per atom in nine of ten, but about one magnetic run in fifty ended in another state."}, "notes": ["A learned potential took the relaxation's first steps, and DFT finished it. No distortion of lower symmetry was looked for, except any that an order of spins or orbitals brings, so the crystal may be unstable against one.", "The values with spin–orbit coupling rest on a further run, with no atom moved. All the others leave it out.", "The hull is built from a list of measured and predicted phases of these elements, in the same method. Most of those were relaxed by a learned potential and then loosely by DFT, which in a few left the potential's cell as it was.", "A label such as Ge1 counts that element's sites, in the structure's order.", "The formation energy is relative to diamond Ge, trigonal Te and trigonal Se.", "Without spin–orbit coupling, a narrow gap in r²SCAN+rVV10 of a compound of Sb, Te, Hg or Tl can be too wide as well as too narrow.", "With spin–orbit coupling a gap in r²SCAN+rVV10 is usually too narrow, so it needn't be nearer the real one than the gap without."], "caution": "Some of these results are doubtful; see the notes after them.", "structure": {"cell": {"a": 4.093, "c": 10.596}, "sites": [["Ge", "1a", 0, 0, 0], ["Ge", "1b", "1/3", "2/3", 0.309], ["Ge", "1c", "2/3", "1/3", 0.6558], ["Te", "1a", 0, 0, 0.4506], ["Te", "1b", "1/3", "2/3", 0.797], ["Se", "1c", "2/3", "1/3", 0.1179]], "relaxed_in": "r²SCAN+rVV10", "before_relaxation": {"source": "a calculated one from the Open Quantum Materials Database", "space_group": "P3m1", "cell": {"a": 4.141, "c": 10.666}, "sites": [["Ge", "1a", 0, 0, 0], ["Ge", "1b", "1/3", "2/3", 0.3119], ["Ge", "1c", "2/3", "1/3", 0.6547], ["Te", "1a", 0, 0, 0.4554], ["Te", "1b", "1/3", "2/3", 0.797], ["Se", "1c", "2/3", "1/3", 0.1192]]}}, "values": {"formation_energy_eV_per_atom": -0.082, "energy_above_hull_meV_per_atom": 45, "cohesive_energy_eV_per_atom": 3.4, "band_gap_eV": 0.57, "gap_is_direct": false, "least_direct_gap_eV": 0.71, "density_g_per_cm3": 5.96, "volume_Å3_per_atom": 25.62, "magnetic_order": "none", "formation_energy_with_spin_orbit_eV_per_atom": -0.077, "band_gap_with_spin_orbit_eV": 0.42, "least_direct_gap_with_spin_orbit_eV": 0.67, "dimensions_of_bonding": 3, "is_polar": true, "nearest_neighbours_Å": {"Ge–Se": 2.67, "Ge–Te": 2.8}, "neighbours": {"Ge1": "3 Se at 2.67 Å and 3 Te at 3.20 Å", "Ge2": "3 Te at 2.80 Å and 3 Se at 3.11 Å", "Ge3": "6 Te (3 at 2.80 and 3 at 3.21 Å)", "Te1": "6 Ge (3 at 2.80 and 3 at 3.21 Å)", "Te2": "6 Ge (3 at 2.80 and 3 at 3.20 Å)", "Se": "6 Ge (3 at 2.67 and 3 at 3.11 Å)"}, "lowest_mixture_of_other_formulas": [{"formula": "GeTe", "space_group": "R-3m", "share_of_atoms": 0.667, "formation_energy_eV_per_atom": -0.069, "structure_is_from": "Alexandria"}, {"formula": "GeSe", "space_group": "R-3m", "share_of_atoms": 0.333, "formation_energy_eV_per_atom": -0.242, "structure_is_from": "Alexandria"}], "energy_above_that_mixture_meV_per_atom": 45}, "notes_on_the_results": {"notes": ["With a gap as narrow as this crystal's, r²SCAN+rVV10 can put the wrong valley lowest, as it does in Ge.", "Through their 3 Te and 3 Se, Ge1 and Ge2 each share edges with 12 Ge, and corners with 6 Ge (Ge–Se/Te–Ge 167 to 170°). Through its 6 Te, Ge3 shares edges with 12 Ge, and corners with 6 Ge (Ge–Te–Ge 170°).", "The strongest bonds, judged by their lengths, form a three-dimensional network, which would be layers without the Ge–Te bonds of 3.21 Å or more.", "The GeSe in the mixture lies 29 meV per atom below a measured form, which is in space group Pnma (COD 1528768).", "Learned potentials relaxed some other structures of this formula and put them higher, and DFT didn't calculate them, so one may still be lower. The nearest is in space group P-3m1, and is estimated to lie about 30 meV per atom higher.", "The relaxed crystal is itself among the listed phases, one from OQMD.", "No moments survive from a start with parallel spins.", "The band gap is indirect, from a point near k = (0, 0.07, 0.13) to L. The least direct gap lies at L. Here k is in the reciprocal axes of the conventional cell."]}, "run_times": {"relaxation_and_ground_state": ["The learned potential PET-MAD, first guess at the structure, which DFT may not use (6 atoms): 14 s on 4 vCPUs (AMD EPYC).", "r²SCAN+rVV10 single point, 2 runs (6 atoms, 72 k-points): 7 s and 12 s (spin-polarised) on 4 vCPUs (AMD EPYC).", "r²SCAN+rVV10 relaxation, 2 runs (6 atoms): 18 s (243 k-points, 7 steps) and 19 s (144 k-points, 8 steps) on 4 vCPUs (AMD EPYC).", "r²SCAN+rVV10 single point with band energies, 4 runs (6 atoms, 144 k-points): from 7 s (bands at 15 k-points) to 16 s (bands at 124 k-points) on 4 vCPUs (AMD EPYC), summing to 44 s.", "r²SCAN+rVV10+SOC single point with band energies (6 atoms, 72 k-points, bands at 10 k-points): 18 s on 4 vCPUs (AMD EPYC).", "r²SCAN+rVV10+SOC single point with band energies (6 atoms, 72 k-points, with a search for the band edges over many further k-points): 16 s on 16 vCPUs (AMD EPYC).", "Together these used 13 vCPU-minutes."]}}